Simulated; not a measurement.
{"formula": "AlSiTe3", "space_group": "P-31m", "property": "Seebeck coefficient against doping and temperature", "of": {"carriers": "holes"}, "method": {"name": "Boltzmann equation at a constant relaxation time, on r²SCAN's bands with spin–orbit coupling and without rVV10", "program": "The DFT code and BoltzTraP2 26.3.1", "known_error": "In our only tests with gaps over 1 eV in r²SCAN, on three oxides and TiCoSb, whose gaps reach 2.2 eV, it fell short of all 14 measured coefficients, typically by a third."}, "notes": ["Each mass is that of one parabolic band with as many holes and the same conductivity or Seebeck coefficient.", "The values without an axis are for grains of all orientations side by side.", "While one sign of carrier conducts, the coefficient depends on how the relaxation time changes with energy, and not on its length. The second set of values has scattering in proportion to the density of states, which in doped crystals missed measurements by more, nearly always falling short, and sometimes had the wrong sign.", "Doping only moves the Fermi level in the static crystal's bands, which is crude at 10²¹ per cm³. Phonon drag and polarons are left out, and whether the crystal can be so doped or so heated isn't calculated.", "The remaining notes are on the crystal's structure and ground state.", "The gap in r²SCAN+rVV10 is typically 20 to 30% too narrow, by our tests.", "With spin–orbit coupling a gap in r²SCAN+rVV10 is usually too narrow, so it needn't be nearer the real one than the gap without."], "caution": "Some of these results are doubtful; see the notes after them.", "values": {"net_doping_per_cm3": [1e+18, 1e+19, 1e+20, 1e+21], "seebeck_coefficient_microvolt_per_K": {"300 K": [434, 248, 136, 85], "600 K": [637, 442, 268, 138], "900 K": [709, 536, 344, 175]}, "seebeck_coefficient_with_scattering_by_density_of_states_microvolt_per_K": {"300 K": [349, 160, 7, -13], "600 K": [488, 292, 109, 4], "900 K": [561, 384, 192, 48]}, "seebeck_coefficient_by_axis_microvolt_per_K": {"a": {"300 K": [430, 244, 125, 72], "600 K": [619, 423, 249, 123], "900 K": [690, 517, 326, 160]}, "c": {"300 K": [518, 350, 304, 131], "600 K": [776, 579, 386, 187], "900 K": [784, 614, 416, 215]}}, "conductivity_over_relaxation_time_1e18_per_ohm_m_s": {"300 K": [0.073, 0.69, 4.9, 25], "600 K": [0.037, 0.36, 3.2, 22], "900 K": [0.025, 0.24, 2.3, 19]}, "conductivity_over_relaxation_time_by_axis_1e18_per_ohm_m_s": {"a": {"300 K": [0.11, 1.0, 6.8, 29], "600 K": [0.048, 0.47, 4.1, 25], "900 K": [0.03, 0.29, 2.8, 21]}, "c": {"300 K": [0.008, 0.078, 0.91, 17], "600 K": [0.013, 0.13, 1.4, 16], "900 K": [0.015, 0.15, 1.5, 15]}}, "undoped_seebeck_coefficient_microvolt_per_K": {"600 K": -260, "900 K": -308}, "undoped_seebeck_coefficient_with_scattering_by_density_of_states_microvolt_per_K": {"600 K": -5, "900 K": -270}, "undoped_seebeck_coefficient_by_axis_microvolt_per_K": {"a": {"600 K": -178, "900 K": -309}, "c": {"600 K": -597, "900 K": -304}}, "undoped_conductivity_over_relaxation_time_1e18_per_ohm_m_s": {"600 K": 5.4e-05, "900 K": 0.0062}, "undoped_conductivity_over_relaxation_time_by_axis_1e18_per_ohm_m_s": {"a": {"600 K": 6.5e-05, "900 K": 0.0073}, "c": {"600 K": 3.1e-05, "900 K": 0.0039}}, "undoped_carriers_of_each_sign_per_cm3": {"600 K": 570000000000000.0, "900 K": 8e+16}, "fermi_level_below_the_valence_band_top_eV": {"300 K": [-0.06, 0.0, 0.09, 0.2], "600 K": [-0.23, -0.11, 0.02, 0.17], "900 K": [-0.43, -0.25, -0.07, 0.13]}, "conductivity_mass_in_electron_masses": {"300 K": [0.39, 0.41, 0.58, 1.1], "600 K": [0.77, 0.78, 0.88, 1.3], "900 K": [1.2, 1.2, 1.2, 1.5]}, "seebeck_mass_in_electron_masses": {"300 K": [0.63, 0.67, 1.2, 3.0], "600 K": [1.5, 1.6, 1.8, 2.7], "900 K": [2.1, 2.2, 2.2, 2.6]}, "highest_power_factor_over_relaxation_time_1e10_W_per_m_K2_s": {"300 K": 19, "600 K": 42, "900 K": 58}, "doping_at_that_power_factor_per_cm3": {"300 K": 7e+20, "600 K": 1e+21, "900 K": 1e+21}, "seebeck_coefficient_at_that_power_factor_microvolt_per_K": {"300 K": 97, "600 K": 141, "900 K": 175}, "with_a_coefficient_of_at_least_100_microvolt_per_K": {"highest_power_factor_over_relaxation_time_1e10_W_per_m_K2_s": {"300 K": 19}, "doping_at_that_power_factor_per_cm3": {"300 K": 7e+20}, "seebeck_coefficient_at_that_power_factor_microvolt_per_K": {"300 K": 101}}, "gap_of_these_bands_eV": 1.23}, "structure": {"cell": {"a": 6.863, "c": 7.15}, "sites": [["Al", "2c", "1/3", "2/3", 0], ["Si", "2e", 0, 0, 0.1595], ["Te", "6k", 0.3541, 0, 0.2475]], "relaxed_in": "r²SCAN+rVV10", "starting_structure": "a calculated one from the Materials Project"}, "ground_state": {"method": "r²SCAN+rVV10", "program": "dft", "energy_above_hull_meV_per_atom": 0, "magnetic_order": "none"}, "notes_on_the_results": {"notes": ["The undoped crystal's own electrons and holes change the coefficient by 10 μV/K or more up to 10¹⁸ per cm³ at 900 K, and the second set's often at heavier doping and lower temperature too. Those values hang on the gap, and on giving electrons and holes the same relaxation time. r²SCAN usually makes a gap too narrow. HSE06 gives these bands a gap of 1.47 eV.", "The bands have a gap of 1.23 eV, against a gap of 1.42 eV without spin–orbit coupling.", "Within 0.3 eV of their top, the valence bands have maxima at A (one valley), at a point near k = (0.33, 0.33, 0.05) (2 valleys, 0.12 eV lower), at a point near k = (0.3, 0.3, 0.1) (2 valleys, 0.21 eV lower) and at A (one valley, 0.29 eV lower). Here k is in the reciprocal axes of the conventional cell. Valleys with a barrier of under 15 meV between them count as one. Where two bands cross, the interpolation can make the crossing look like a valley.", "The sums count the calculated bands' states within 1.2 eV of the band edges, with BoltzTraP2's limit on the Fermi function's argument (fd._FD_XMAX) set to 60. For the second set, our script finds the mean squared velocity at each energy in bins of 0.005 meV, on up to eight randomly shifted k-meshes.", "BoltzTraP2 interpolated the bands from 249 k-points that symmetry leaves distinct, and misses further points near the edges by about 2 meV. As a check, the sums were repeated with those further points in the interpolation, with other random shifts. That changes the given tables of Seebeck coefficients and conductivities by 2% or less, with a coefficient's size taken as at least 86 μV/K and at most 500.", "The undoped values hang on the gap, and the coefficient above all on the assumption that electrons and holes have the same relaxation time. At 600 and 900 K they hold only for a perfect crystal, since a real one's defects can outnumber so few carriers. At 300 K so few carriers cross the gap that they aren't given.", "The highest power factor is sought among the dopings of 10¹⁷ to 10²¹ per cm³ that give the coefficient the carriers' own sign, and leave the Fermi level within 0.5 eV of the gap. At 900 K it is still rising at one of those limits. At 300 K its coefficient is under 100 μV/K in size, so the carriers' own conduction of heat would leave a poor thermoelectric."]}, "run_times": {"this_property": ["r²SCAN single point, 2 runs (10 atoms): 8 s (4×4×4 k-mesh) and 11 s (150 k-points) on 4 vCPUs (AMD EPYC).", "r²SCAN single point with band energies, 5 runs (10 atoms, 4×4×4 k-mesh): from 10 s (bands at 21 k-points) to 14 s (bands at 42 k-points) on 4 vCPUs (AMD EPYC), summing to 65 s.", "r²SCAN+SOC single point with band energies, 4 runs (10 atoms, 4×4×4 k-mesh): from 9 s (bands at 19 k-points) to 34 s (bands at 129 k-points) on 16 vCPUs, summing to 82 s.", "BoltzTraP2, band interpolation and Boltzmann transport, 2 runs (10 atoms, 10 bands): 21 s (281 irreducible k-points) and 23 s (249 irreducible k-points) on 4 vCPUs (Intel Xeon).", "BoltzTraP2, band interpolation and search for valleys (10 atoms, 10 bands, 249 irreducible k-points): 8 s on 4 vCPUs (AMD EPYC).", "Together these used 31 vCPU-minutes."]}}